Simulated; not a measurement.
{"formula": "Y2Ni2SiC", "space_group": "Immm", "property": "optical response and colour of a metal", "method": {"name": "r²SCAN", "program": "dft", "known_error": "In our tests on 21 metals, its reflectance near 633 nm missed the measured one by 4 percentage points in the median, but by 19 to 28 in copper, TiN and AuAl₂, and in an earlier test by 38 in VN."}, "notes": ["The spectrum is that of independent particles, without local fields or spin–orbit coupling. The free electrons' damping isn't calculated, but taken as 0.1 eV. The transitions between bands are smeared by 0.1 eV, and their lifetimes, which would smooth peaks and dips, are left out.", "A reflectance is a flat surface's at normal incidence, and the colour is that of its mirror reflection in daylight. They and ε are means over polarisations. The film is free-standing and has that mean ε, and the sunlight is AM1.5G. The sphere is far smaller than the wavelength, and a value for a range is a mean over photon energy. The dip is the lowest clear local minimum from 390 to 750 nm, and its place is only rough.", "The lowest plasmon is taken as the first energy at which ε₁ rises through zero with an ε₂ under 2, or under 5 if that zero is sharp. The strongest peak of energy loss can lie far higher. Over 8 eV ε₁ often grazes zero, so the plasmon can be many eV wide, and another zero could have counted. Its energy hasn't been tested against measurement."], "structure": {"cell": {"a": 3.818, "b": 6.094, "c": 8.55}, "sites": [["Y", "4i", 0, 0, 0.3065], ["Ni", "4g", 0, 0.2063, 0], ["Si", "2b", 0, 0.5, 0.5], ["C", "2d", 0.5, 0, 0.5]], "relaxed_in": "r²SCAN", "starting_structure": "a calculated one, made by putting other elements into a structure from the Materials Project or the Crystallography Open Database and relaxing it with the learned potential PET-OMat"}, "values": {"unscreened_plasma_energy_of_free_electrons_eV": 3.65, "least_unscreened_plasma_energy_over_polarisations_eV": 1.98, "polarisation_of_plasmon_and_onset": "along a", "lowest_plasmon_eV": 15.04, "interband_onset_eV": null, "reflectance_percent": {"450 nm": 44, "550 nm": 45, "633 nm": 41, "650 nm": 41}, "permittivity_at_633_nm": {"ε1": 6.2, "ε2": 11}, "dip_in_reflectance": {"wavelength_nm": 690, "reflectance_percent": 40}, "interband_ε2": {"0.5 eV": 32, "0.75 eV": 22, "1 eV": 22, "1.25 eV": 15, "1.5 eV": 10, "2 eV": 11, "3 eV": 9.0, "5 eV": 8.6}, "colour_CIELAB": {"L*": 73, "a*": -6, "b*": 0, "C*": 6}, "sunlight_absorbed_by_an_opaque_piece_percent": 50, "daylight_through_a_10_nm_film_percent": 31, "width_of_hyperbolic_range_eV": 0.2, "absorption_of_a_small_sphere_in_water_um2_per_um3": {"400 to 700 nm": 19, "700 to 1350 nm": 8.0}, "mean_interband_ε2_from_800_to_2500_nm": 19}, "ground_state": {"method": "r²SCAN", "program": "dft", "energy_above_hull_meV_per_atom": 51, "magnetic_order": "none"}, "notes_on_the_results": {"notes": ["The free electrons' plasma energy is 3.65 eV (5.1 along a, 3.2 along b and 2.0 along c). The plasmon is given for light polarised along a, where the crystal conducts best. That polarisation's ε₁ first rises through zero at 2.08 eV, but with an ε₂ of 7.4 that is too damped to count as a plasmon. The lowest zero that is sharp, or has little loss, is the plasmon at 15.04 eV.", "Up to 8 eV, the mean ε₂ of the transitions between bands has local peaks of 15 at 2.4 eV and 8.7 at 5.0 eV. For light polarised along a, the ε₂ of the transitions between bands is already over 1 at 0.3 eV, the lowest energy that is looked at, so no onset is given. A clear window, in which it stays under 1 just above the plasmon, is looked for only where the plasmon lies under 5 eV.", "At 633 nm, by axis, ε is −1.8 + 8.2i along a, 12 + 15i along b and 8.6 + 9.5i along c. Depending on the polarisation, it reflects 44% along a, 44% along b and 36% along c, a contrast of 9 points by the unrounded values.", "Between 0.5 and 5 eV, a small sphere of it in water absorbs with its most prominent peak at 3.32 eV, where its cross-section for each volume is 42 μm² per μm³ and ε is −1.2 + 6.2i for the polarisation that absorbs most. The sphere's plasmon needs ε₁ near −3.5 and a small ε₂.", "From 1.00 eV to 1.20 eV the crystal is hyperbolic: ε₁ is negative for one polarisation and positive for another, and in both larger in size than ε₂. The loss matters least at 1.04 eV, where ε is −19 + 17i along a, −12 + 42i along b and 9.3 + 8.2i along c. Its lower end is set by the positive ε₁, and just beyond it ε is 8.2 + 8.3i along c. Its upper end is set by the negative ε₁, and just beyond it ε is −14 + 14i along a."]}, "run_times": {"this_property": ["r²SCAN single point with independent-particle optics (6 atoms, 576 k-points, 288-point k-mesh for the optics, 86 bands, k·p interpolation between the k-points): 69 s on 4 vCPUs (AMD EPYC)."]}}